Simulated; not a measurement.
{"material": "amorphous SiO₂/largely crystalline HfO₂ with an oxide layer of 50% Dy and 50% Li", "family": "dipole layers between amorphous silica and largely crystalline hafnia", "design": {"dopant": "Li", "codopant": "Dy", "share": 50}, "added_cations_1e14_per_cm2": {"Dy": 3.63, "Li": 3.63}, "method": "Learned potentials made this structure. NEP89 quenched the two films, and PET-MAD relaxed them, and then, with every mass set to 25 u, melted the middle of the stack at 5000 K, held it at 3200 K for 4.5 ps, cooled it to 1400 K in 9 ps and then to 100 K, and relaxed it. r²SCAN in our DFT code at 500 eV (PAW, Γ point, dipole correction) then relaxed it for up to 12 steps, towards 0.12 eV/Å. Atoms tagged 0 stayed where the potentials put them, and those tagged 2 moved as one body. The undoped stacks' and crystalline oxides' values were calculated beforehand in our DFT code, with the same PAW files. A threshold shift is the vacuum step of a blank, which is the same stack with a layer of HfO₂, less this stack's. The learned potential is poor for open 4f shells, so it melted Y in place of Dy, and only the DFT relaxation tells the two apart. There Dy is trivalent, with its 4f electrons held in the core, so their levels are left out of the gap.", "check_against_measurements": "This method missed its check: for six elements, differences between mean shifts were 0.32 V off, where 0.25 was allowed and predicting no change gives 0.44. That supports a large change's direction, and not its size. The other quantities are unchecked. Measured with Dy alone, in other stacks: about −0.25 V from a 1 nm cap, of which an unknown share reached the interface (Van Elshocht et al., Journal of Vacuum Science and Technology B 27, 209, 2009). No measured shift was compared for Li.", "limits": "There is no silicon channel, gate metal or fixed charge, and the layer was put at the interface by hand. The potentials have no explicit long-range electrostatics. PET-MAD's energies favour large dipoles more than r²SCAN's do, so it probably exaggerates differences between layers. The slab's free faces can set its gap. The melt's height is fixed by an assumed volume for each oxide, which the added thickness mostly repeats.", "note": "This is one small glass. Its step scatters from glass to glass by 0.6 to 1.2 V, depending on the layer, so only the mean of many is a prediction. A state's shares are as our DFT code divides it among the atoms, and another division would give other shares.", "caution": "Some of these results are doubtful; see the notes after them.", "zero_of_the_shifts": "The blank only adds HfO₂ to HfO₂, which should shift nothing, yet its vacuum step lies 0.26 ± 0.05 V from that of the stack with no layer, for an unknown cause. So the zero of these shifts is unsure by about that much, and those from the blank were mostly more negative than the measured ones.", "threshold_shift_of_all_cells_V": {"mean": -0.614, "standard_error": 0.071, "cells": 128, "mean_from_the_stack_with_no_layer": -0.349}, "r2SCAN": {"vacuum_step_hafnia_less_silica_eV": -1.995, "slab_gap_eV": 2.903, "highest_filled_state_shares": {"O": 0.92, "Si": 0.05, "Hf": 0.0, "Dy": 0.0, "Li": 0.03}, "lowest_empty_state_shares": {"O": 0.39, "Si": 0.0, "Hf": 0.6, "Dy": 0.01, "Li": 0.0}, "threshold_shift_V": 0.475, "largest_force_left_eV_per_angstrom": 0.32, "dopants": {"Dy": {"effective_coordination_number": 4.97, "oxygen_bond_angstrom": 2.209, "share_of_its_oxygens_on_Si": 0.3, "share_of_its_oxygens_on_Hf": 0.75}, "Li": {"effective_coordination_number": 2.9, "oxygen_bond_angstrom": 1.962, "share_of_its_oxygens_on_Si": 0.7, "share_of_its_oxygens_on_Hf": 0.3}}, "Si_O_Si_bridges": 41, "oxygens_on_one_Si": 14, "O_O_bonds": 0}, "structure_from_the_learned_potentials": {"cell_angstrom": [10.5, 10.5, 28.0], "elements": "O Si O Si O O O Si O O Si Si O O Si Si O Si O Si O O O O O O Si O O Si Si O Si O O O O O O O O O Si O Si Si Si Si O O O O O O O O Si Si O O O O Si Si O O Si O O O O Si O O Hf O Hf O O O O O O O Hf Hf O Hf O O O O O O O O O O O Hf O Hf O O O Hf Hf O Hf O Hf O O O O Hf O O O O O Hf Hf Hf O Hf O Hf O O O O O Hf Hf O Hf Hf Hf O Hf O Hf O Dy Li O Dy Li O Dy O Li O O Li Dy O O O", "tags": "1001101011100111000101100011100111001000000110010111100010001011001111101211211111111112221221112222222121112221222121212221111122212112222111221111111111111111", "positions_angstrom": [[5.35, 1.408, 11.651], [8.084, 5.656, 6.435], [2.458, 1.23, 7.632], [5.316, 0.677, 15.021], [4.348, 6.341, 9.761], [4.621, 7.228, 5.34], [2.41, 3.033, 9.769], [8.967, 0.831, 7.02], [6.019, 6.236, 11.933], [5.92, 8.412, 10.479], [3.1, 3.614, 11.159], [7.81, 8.662, 6.637], [7.625, 8.585, 8.27], [8.618, 6.874, 10.573], [2.397, 6.626, 11.897], [6.739, 9.31, 9.407], [8.011, 5.58, 8.064], [2.859, 3.557, 5.602], [8.404, 7.239, 6.108], [0.436, 7.472, 14.18], [5.014, 1.647, 7.078], [9.863, 7.829, 13.083], [9.877, 3.848, 12.216], [6.356, 9.006, 6.005], [0.539, 3.223, 7.8], [4.599, 8.04, 7.804], [5.915, 2.753, 10.903], [9.168, 4.4, 9.857], [0.834, 8.638, 15.237], [5.016, 5.669, 5.754], [3.93, 6.607, 8.23], [7.849, 10.258, 10.132], [1.192, 7.45, 9.021], [2.491, 4.996, 11.733], [9.648, 1.973, 6.071], [4.716, 5.544, 7.332], [10.391, 10.148, 10.905], [10.43, 6.488, 8.788], [6.643, 5.344, 5.67], [5.637, 10.237, 8.594], [2.336, 6.854, 7.988], [2.965, 3.714, 7.214], [6.07, 1.26, 8.225], [9.289, 1.907, 10.455], [5.08, 7.102, 11.007], [10.417, 3.417, 6.281], [4.815, 8.59, 6.274], [0.328, 9.97, 16.058], [9.85, 0.458, 8.314], [0.165, 6.169, 15.171], [3.252, 2.675, 17.304], [3.002, 2.478, 12.393], [1.45, 7.176, 10.719], [3.967, 4.629, 5.008], [7.546, 1.38, 7.578], [0.984, 8.976, 8.879], [3.872, 1.018, 12.212], [3.644, 0.997, 6.489], [3.87, 9.921, 6.059], [9.304, 4.615, 6.05], [4.694, 3.815, 10.976], [1.226, 3.705, 5.299], [9.013, 5.917, 9.329], [8.913, 3.345, 11.012], [8.76, 9.914, 6.232], [3.258, 1.998, 5.243], [9.384, 0.378, 9.919], [1.837, 6.866, 13.474], [6.063, 2.368, 9.364], [9.297, 2.206, 14.293], [9.262, 10.298, 15.63], [2.073, 2.758, 8.166], [4.945, 5.186, 18.629], [3.102, 9.013, 21.171], [8.52, 5.94, 16.062], [8.968, 7.866, 16.707], [1.349, 7.899, 21.456], [4.154, 4.852, 15.771], [8.535, 2.358, 19.378], [6.249, 8.161, 17.346], [8.18, 7.762, 19.378], [4.954, 9.83, 15.859], [8.419, 5.245, 14.145], [6.948, 0.516, 15.043], [7.491, 9.084, 16.008], [9.961, 7.647, 18.52], [1.357, 0.613, 15.592], [10.1, 10.486, 22.559], [8.348, 4.084, 22.985], [4.847, 4.083, 22.992], [0.128, 9.651, 17.729], [8.351, 1.278, 22.934], [1.352, 9.338, 22.983], [4.722, 7.764, 19.281], [4.924, 2.154, 15.522], [3.285, 7.285, 16.803], [10.099, 9.014, 21.17], [8.348, 9.336, 22.985], [4.849, 6.526, 22.935], [3.101, 5.233, 22.561], [10.096, 1.236, 20.974], [3.102, 10.483, 22.562], [1.346, 6.528, 22.928], [9.215, 3.936, 16.215], [1.345, 1.279, 22.932], [9.892, 0.774, 18.87], [3.197, 1.371, 18.822], [9.533, 5.795, 17.998], [6.6, 10.484, 22.561], [3.102, 3.764, 21.17], [8.348, 2.648, 21.459], [7.226, 7.566, 14.811], [6.596, 3.765, 21.172], [3.101, 1.237, 20.979], [4.85, 9.334, 22.988], [4.258, 9.033, 17.575], [6.594, 6.487, 20.979], [1.71, 5.06, 17.47], [6.597, 9.015, 21.169], [10.091, 1.829, 17.256], [10.099, 6.486, 20.975], [8.348, 7.899, 21.459], [6.598, 5.233, 22.563], [2.334, 5.666, 15.723], [4.943, 2.574, 19.262], [6.402, 6.679, 18.739], [2.705, 10.184, 18.001], [8.492, 1.8, 15.978], [1.352, 4.085, 22.985], [3.101, 6.487, 20.978], [4.853, 1.277, 22.937], [8.069, 0.13, 18.051], [8.351, 6.525, 22.929], [10.033, 4.001, 14.156], [5.076, 3.7, 17.214], [10.1, 3.762, 21.17], [4.849, 7.897, 21.46], [1.351, 2.648, 21.458], [10.1, 5.234, 22.558], [4.214, 0.579, 13.775], [6.664, 1.356, 18.865], [6.823, 2.554, 17.208], [4.848, 2.646, 21.462], [6.598, 1.239, 20.977], [7.916, 6.744, 12.639], [1.899, 10.175, 9.8], [1.527, 3.96, 14.791], [10.436, 3.851, 18.117], [5.543, 6.526, 15.714], [5.114, 0.122, 18.598], [2.708, 2.175, 15.144], [1.3, 7.624, 19.329], [10.142, 8.275, 11.081], [3.777, 7.46, 11.943], [7.316, 3.311, 11.487], [1.084, 0.211, 12.078], [2.99, 6.256, 18.826], [6.785, 5.55, 16.982], [2.874, 0.064, 11.474], [1.246, 2.183, 19.294]]}, "structure_after_r2SCAN": {"cell_angstrom": [10.5, 10.5, 28.0], "elements": "O Si O Si O O O Si O O Si Si O O Si Si O Si O Si O O O O O O Si O O Si Si O Si O O O O O O O O O Si O Si Si Si Si O O O O O O O O Si Si O O O O Si Si O O Si O O O O Si O O Hf O Hf O O O O O O O Hf Hf O Hf O O O O O O O O O O O Hf O Hf O O O Hf Hf O Hf O Hf O O O O Hf O O O O O Hf Hf Hf O Hf O Hf O O O O O Hf Hf O Hf Hf Hf O Hf O Hf O Dy Li O Dy Li O Dy O Li O O Li Dy O O O", "tags": "1001101011100111000101100011100111001000000110010111100010001011001111101211211111111112221221112222222121112221222121212221111122212112222111221111111111111111", "positions_angstrom": [[5.375, 1.358, 11.626], [8.084, 5.656, 6.435], [2.458, 1.23, 7.632], [4.977, 0.269, 14.663], [4.28, 6.342, 9.763], [4.621, 7.228, 5.34], [2.415, 3.035, 9.731], [8.967, 0.831, 7.02], [5.825, 6.156, 11.93], [5.895, 8.374, 10.479], [3.086, 3.525, 11.145], [7.81, 8.662, 6.637], [7.625, 8.585, 8.27], [8.541, 6.703, 10.532], [2.332, 6.538, 11.888], [6.712, 9.298, 9.405], [8.011, 5.58, 8.064], [2.859, 3.557, 5.602], [8.404, 7.239, 6.108], [0.233, 7.197, 14.1], [5.014, 1.647, 7.078], [9.683, 7.569, 12.999], [9.834, 3.864, 12.091], [6.356, 9.006, 6.005], [0.539, 3.223, 7.8], [4.599, 8.04, 7.804], [5.908, 2.716, 10.887], [9.239, 4.267, 9.69], [0.54, 8.313, 15.22], [5.016, 5.669, 5.754], [3.93, 6.607, 8.23], [7.735, 10.351, 10.076], [1.184, 7.438, 9.024], [2.474, 4.916, 11.717], [9.648, 1.973, 6.071], [4.716, 5.544, 7.332], [10.132, 9.852, 10.891], [10.43, 6.488, 8.788], [6.643, 5.344, 5.67], [5.637, 10.237, 8.594], [2.336, 6.854, 7.988], [2.965, 3.714, 7.214], [6.07, 1.26, 8.225], [9.371, 1.806, 10.489], [4.982, 7.109, 11.016], [10.417, 3.417, 6.281], [4.815, 8.59, 6.274], [-0.039, 9.678, 15.902], [9.85, 0.458, 8.314], [-0.072, 5.823, 14.974], [2.852, 2.167, 16.949], [2.937, 2.251, 12.22], [1.411, 7.162, 10.715], [3.967, 4.629, 5.008], [7.546, 1.38, 7.578], [0.984, 8.976, 8.879], [3.842, 0.832, 11.852], [3.644, 0.997, 6.489], [3.87, 9.921, 6.059], [9.304, 4.615, 6.05], [4.676, 3.761, 11.029], [1.226, 3.705, 5.299], [9.039, 5.82, 9.294], [8.932, 3.268, 10.89], [8.76, 9.914, 6.232], [3.258, 1.998, 5.243], [9.339, 0.289, 9.919], [1.703, 6.679, 13.443], [5.999, 2.392, 9.329], [8.918, 1.937, 13.987], [8.906, 9.983, 15.416], [2.073, 2.758, 8.166], [4.52, 4.769, 18.285], [2.622, 8.555, 20.908], [8.224, 5.628, 15.887], [8.624, 7.56, 16.521], [0.869, 7.441, 21.193], [3.89, 4.457, 15.442], [7.999, 1.918, 19.145], [5.854, 7.808, 17.112], [7.724, 7.294, 19.127], [4.594, 9.466, 15.564], [8.125, 4.915, 13.995], [6.607, 0.132, 14.744], [7.132, 8.764, 15.826], [9.545, 7.316, 18.322], [0.948, 0.338, 15.415], [9.62, 10.028, 22.296], [7.869, 3.626, 22.722], [4.368, 3.625, 22.73], [-0.289, 9.353, 17.566], [7.871, 0.82, 22.671], [0.872, 8.88, 22.72], [4.266, 7.355, 19.008], [4.544, 1.739, 15.147], [2.906, 6.875, 16.537], [9.619, 8.555, 20.907], [7.868, 8.877, 22.722], [4.369, 6.068, 22.673], [2.621, 4.775, 22.298], [9.617, 0.778, 20.712], [2.622, 10.024, 22.299], [0.867, 6.069, 22.665], [8.885, 3.597, 16.007], [0.866, 0.821, 22.669], [9.397, 0.426, 18.621], [2.747, 0.914, 18.513], [9.308, 5.46, 17.744], [6.12, 10.026, 22.298], [2.622, 3.306, 20.907], [7.868, 2.19, 21.196], [6.956, 7.226, 14.631], [6.116, 3.306, 20.909], [2.621, 0.778, 20.716], [4.37, 8.876, 22.726], [3.87, 8.623, 17.257], [6.114, 6.029, 20.716], [1.45, 4.596, 17.179], [6.117, 8.557, 20.906], [9.6, 1.48, 17.024], [9.619, 6.028, 20.712], [7.868, 7.441, 21.196], [6.118, 4.774, 22.3], [2.077, 5.276, 15.443], [4.464, 2.149, 18.996], [5.963, 6.286, 18.454], [2.283, 9.739, 17.664], [8.1, 1.465, 15.644], [0.872, 3.627, 22.722], [2.621, 6.029, 20.715], [4.373, 0.819, 22.675], [7.585, -0.31, 17.786], [7.871, 6.066, 22.666], [9.752, 3.696, 14.012], [4.617, 3.24, 16.913], [9.621, 3.304, 20.907], [4.37, 7.438, 21.197], [0.871, 2.19, 21.195], [9.621, 4.775, 22.295], [3.962, 0.116, 13.348], [6.19, 0.945, 18.583], [6.38, 2.15, 16.924], [4.369, 2.188, 21.199], [6.118, 0.78, 20.715], [7.777, 6.46, 12.56], [2.448, 10.085, 8.788], [1.242, 3.563, 14.554], [10.165, 3.478, 17.806], [5.331, 6.006, 15.254], [4.638, -0.298, 18.358], [2.351, 1.727, 14.72], [0.885, 7.22, 19.088], [9.862, 8.053, 11.13], [3.662, 7.459, 11.942], [7.337, 3.298, 11.376], [1.395, -0.833, 10.824], [2.584, 5.873, 18.555], [6.5, 5.237, 16.758], [3.097, 0.005, 10.752], [0.793, 1.752, 19.027]]}, "notes_on_the_results": {"known_limit": "Where our DFT code holds a lanthanide's 4f shell in the core, it uses pslibrary's PAW files with an added f projector. That projector was set by agreement with VASP, so a repeat in VASP isn't wholly independent. "}, "run_times": ["melt and quench of 2 cells with the learned potential PET-MAD, 64 runs (160 atoms): 2,082 to 7,195 s each on 4 vCPUs (AMD EPYC, Intel Xeon).", "r²SCAN relaxation in our DFT code, 128 runs (160 atoms): 103 to 866 s each on 16 vCPUs (AMD EPYC, Intel Xeon).", "HSE06 single point in our DFT code, 4 runs (160 atoms): 633 to 886 s each on 16 vCPUs (AMD EPYC, Intel Xeon)."]}